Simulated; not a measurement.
{"material": "amorphous Zr₈₈Y₁₂ oxide", "nominal_atomic_percent": {"O": 65.99, "Y": 4.08, "Zr": 29.93}, "how_its_cells_were_made": "The learned potential PET-MAD-S 1.6 cooled 6 melts of about 100 atoms (starting temperature 3600 to 4100 K) at 79 to 89 K/ps, with its pressure corrected to DFT's, to 45% of their starting temperature, and then to 300 K in a few ps. VASP, in r²SCAN+rVV10 without spin, then relaxed each glass's atoms and volume at 0 K. Springs kept the hot anions from pairing. So fast a quench leaves more disorder than a real glass has, and the composition may really crystallise or unmix.", "cell": "Number 6 of 6. One cell's values scatter about the glass's.", "atoms_in_the_cell": {"O": 66, "Y": 4, "Zr": 30}, "structure": {"method": "A learned potential's quench, last relaxed in r²SCAN+rVV10 by our DFT code.", "cubic_cell_side_angstrom": 10.571, "positions_angstrom": {"O": [[9.96, 3.25, 5.01], [3.84, 2.7, 8.44], [0.24, 7.23, 4.17], [7.24, 10.55, 4.71], [8.35, 5.17, 4.08], [8.43, 7.58, 2.53], [6.94, 7.62, 4.4], [3.81, 3.6, 2.76], [0.16, 10.32, 8.33], [1.39, 0.46, 4.25], [8.73, 9.61, 0.41], [7.15, 0.65, 1.88], [5.32, 2.59, 0.78], [2.77, 8.83, 10.45], [10.28, 7.27, 7.13], [0.6, 7.61, 1.66], [8.36, 5.29, 6.63], [4.09, 1.01, 3.16], [5.32, 9.18, 3.04], [5.52, 0.71, 7.66], [10.48, 1.34, 10.23], [9.87, 5.4, 1.91], [0.19, 5.74, 10.05], [2.75, 6.26, 8.56], [2.78, 8.9, 2.65], [7.91, 4.74, 9.28], [5.52, 4.8, 10.09], [2.99, 4.05, 10.3], [8.22, 1.74, 6.59], [4.84, 6.0, 2.87], [7.71, 8.25, 6.82], [9.04, 3.02, 1.09], [3.96, 6.88, 5.43], [6.46, 8.61, 0.88], [7.7, 1.69, 9.91], [5.84, 8.84, 8.96], [5.4, 2.86, 4.81], [0.61, 10.31, 1.53], [5.18, 9.1, 6.3], [8.11, 10.32, 8.42], [6.63, 4.03, 2.2], [1.8, 8.84, 5.18], [0.6, 1.77, 6.86], [10.07, 3.4, 8.77], [9.8, 10.0, 6.01], [1.98, 5.27, 4.61], [2.44, 5.87, 1.39], [4.8, 0.02, 0.08], [2.2, 1.83, 0.97], [0.96, 3.71, 2.61], [0.28, 8.28, 9.79], [10.07, 1.71, 3.0], [4.51, 6.95, 0.3], [6.02, 5.29, 5.1], [6.01, 3.46, 7.24], [8.46, 7.28, 9.36], [7.41, 6.05, 0.88], [2.71, 0.5, 9.11], [3.57, 4.34, 6.56], [9.32, 9.96, 3.29], [3.32, 0.44, 6.39], [0.76, 5.0, 7.12], [5.55, 6.29, 7.98], [2.75, 2.72, 4.96], [7.75, 2.47, 3.96], [2.4, 8.85, 7.61]], "Y": [[8.98, 7.04, 5.27], [0.64, 3.54, 0.21], [3.8, 9.65, 4.49], [1.92, 6.89, 6.4]], "Zr": [[9.35, 0.8, 1.34], [1.06, 5.87, 2.84], [7.32, 3.71, 5.78], [9.41, 8.69, 8.2], [6.91, 6.04, 2.94], [1.18, 10.16, 10.16], [9.19, 0.98, 4.75], [1.12, 3.53, 5.93], [1.32, 10.36, 6.49], [0.81, 9.1, 3.25], [5.84, 2.13, 2.87], [4.05, 4.76, 4.53], [4.08, 9.77, 8.19], [4.4, 2.27, 6.55], [1.93, 6.95, 10.25], [7.24, 3.56, 0.1], [2.23, 1.95, 3.08], [6.87, 10.29, 10.2], [9.37, 7.15, 0.75], [4.15, 4.76, 8.48], [9.5, 1.54, 8.3], [3.73, 1.88, 10.29], [4.37, 8.82, 1.25], [7.33, 9.27, 2.89], [6.96, 10.19, 6.68], [6.37, 6.83, 9.83], [9.33, 3.67, 3.02], [9.56, 5.36, 8.28], [5.81, 7.1, 6.13], [4.3, 4.86, 1.22]]}}, "density": {"method": "The volume that VASP's r²SCAN+rVV10 gave after the learned potential's quench.", "known_error": "It was 4% from the measured density (root mean square) in 45 oxide glasses and dense films.", "g_per_cm3": 5.83}, "thermal_conductivity": {"method": "Calculated by the harmonic theory of Allen and Feldman, in r²SCAN+rVV10 without spin, by our plane-wave PAW DFT code. That relaxed the cell's atoms again at its volume, to 0.003 eV/Å, and found its force constants by perturbation theory, at 500 eV and Γ. They were interpolated to 4×4×4 wavevectors, with the long-ranged forces of the Born charges. A mode's diffusivity sums its couplings to the others by the heat flux, and we gave that sum's delta function a Gaussian's standard deviation of 1.1 meV, which is four spacings of the lower half of the modes. The modes have Bose–Einstein statistics, and the structure is frozen at every temperature. Anharmonicity, the long free paths of sound waves, any electrons' heat and a film's interfaces are left out.", "known_error": "It usually reads low, and it failed its check on films. For about 55 bulk oxide glasses at room temperature, it gave a median 0.8 of the measured value, and 0.65 to 1.1 for eight in ten. About a quarter of those were measured as diffusivities, which we multiplied by our own heat capacities. For 19 oxide and nitride films the median was 0.8 too, but that range was 0.5 to 1.6, and it predicted the changes between one laboratory's films no better than assuming none. In–Zn and In–Ga–Zn oxides read 0.45 to 0.75, and no oxide of Hf or Zr could be checked. Other temperatures are nearly unchecked, and the cold values can be much lower still, as Si₃N₄'s was at 100 K.", "cautions": ["Some of these results are doubtful; see the notes after them."], "at_300_k_w_per_m_k": 1.15, "along_x_y_and_z_at_300_k_w_per_m_k": [1.13, 1.13, 1.19], "by_temperature_w_per_m_k": {"100 K": 0.545, "150 K": 0.783, "200 K": 0.953, "250 K": 1.07, "300 K": 1.15, "400 K": 1.25, "500 K": 1.31, "600 K": 1.34}, "notes_on_the_results": {"cautions": ["In this cell, the Bragg reflections are near or over our limit for a glass, so there may be some crystalline order.", "In this cell, some interpolated modes away from Γ are imaginary, and are left out."]}}, "dielectric_response": {"method": "Perturbation theory in r²SCAN+rVV10 by our DFT code, on a shifted 2×2×2 mesh, with the ions' part from the harmonic modes at Γ. One soft mode can dominate that part in a cell.", "known_error": "These weren't themselves checked against measurements. In 356 oxide cells both constants were a median 2% above those of a method in VASP, whose static constant erred by about 25% against measured oxides. That one was 1.6 to 1.8 times too high for five of nine films with much La or Zr, and only 0.4 to 0.6 of the four highest measured constants, those of Nb₂O₅, SrTa₂O₆, LaLuO₃ and a bismuth borate.", "electronic_dielectric_constant": 4.94, "static_dielectric_constant": 31.4, "mean_born_charges_e": {"O": -2.6, "Y": 4.05, "Zr": 5.19}}, "run_times": ["r²SCAN+rVV10 relaxation, perturbation theory with a field and Allen–Feldman sums in our DFT code (100 atoms): 519 s on 16 vCPUs (AMD EPYC)."]}